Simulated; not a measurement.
{"material": "amorphous Nb₇₈La₈Ta₈Si₆ oxide", "nominal_atomic_percent": {"La": 2.36, "Nb": 23.01, "O": 70.5, "Si": 1.77, "Ta": 2.36}, "how_its_cells_were_made": "The learned potential PET-MAD-S 1.6 cooled 6 melts of about 101 atoms (starting temperature 3300 to 3700 K) at 73 to 81 K/ps, with its pressure corrected to DFT's, to 45% of their starting temperature, and then to 300 K in a few ps. VASP, in r²SCAN+rVV10 without spin, then relaxed each glass's atoms and volume at 0 K. Springs kept the hot anions from pairing. So fast a quench leaves more disorder than a real glass has, and the composition may really crystallise or unmix.", "cell": "Number 5 of 6. One cell's values scatter about the glass's.", "atoms_in_the_cell": {"La": 2, "Nb": 23, "O": 72, "Si": 2, "Ta": 3}, "structure": {"method": "A learned potential's quench, last relaxed in r²SCAN+rVV10 by our DFT code.", "cubic_cell_side_angstrom": 11.522, "positions_angstrom": {"La": [[4.69, 1.81, 5.74], [1.1, 6.09, 8.79]], "Nb": [[10.43, 2.55, 9.97], [11.44, 9.45, 7.62], [5.61, 0.73, 1.55], [11.31, 7.51, 0.84], [9.21, 6.11, 7.19], [10.06, 10.3, 10.39], [4.15, 4.89, 8.26], [4.64, 0.09, 9.36], [9.01, 1.15, 1.43], [6.96, 8.58, 2.41], [7.96, 10.4, 7.93], [10.67, 2.77, 4.26], [0.28, 5.76, 3.85], [5.92, 9.41, 5.83], [4.9, 8.16, 8.7], [6.82, 3.45, 10.53], [2.12, 1.86, 0.03], [9.49, 8.48, 5.08], [2.93, 0.74, 3.09], [1.56, 10.19, 1.32], [2.53, 3.74, 2.48], [4.09, 6.42, 2.61], [8.21, 2.53, 7.06]], "O": [[4.91, 0.58, 3.35], [10.54, 0.51, 10.3], [5.71, 8.64, 10.31], [2.1, 5.68, 2.72], [2.42, 9.28, 11.37], [1.24, 6.93, 11.22], [1.44, 6.28, 5.21], [3.95, 10.04, 8.72], [9.46, 2.4, 5.62], [8.42, 11.16, 0.06], [4.35, 3.86, 6.83], [10.97, 6.23, 2.13], [3.04, 6.3, 7.31], [8.56, 8.73, 3.38], [2.41, 3.73, 0.61], [1.63, 1.88, 2.08], [4.37, 8.42, 6.59], [0.18, 1.24, 4.78], [7.6, 2.67, 9.08], [8.72, 6.51, 8.99], [10.81, 9.39, 0.42], [2.58, 4.44, 9.1], [1.24, 8.11, 7.33], [10.02, 8.21, 7.07], [10.81, 9.97, 5.4], [7.89, 0.6, 7.37], [10.1, 2.33, 8.23], [3.28, 2.6, 3.84], [3.3, 10.74, 1.83], [0.73, 2.55, 10.43], [9.93, 6.81, 11.23], [7.86, 5.0, 11.01], [3.3, 7.39, 9.75], [10.25, 0.08, 1.95], [7.63, 8.45, 0.65], [2.75, 0.34, 4.98], [5.43, 11.06, 6.08], [10.81, 7.44, 4.37], [5.3, 4.11, 9.76], [5.38, 11.36, 11.29], [6.61, 11.0, 9.31], [6.81, 2.61, 5.97], [6.5, 8.93, 7.78], [3.27, 1.15, 10.3], [5.45, 6.43, 8.38], [10.93, 5.63, 7.28], [1.25, 10.99, 3.13], [5.91, 9.15, 4.01], [3.75, 7.13, 4.3], [1.02, 8.44, 2.0], [4.36, 4.62, 2.52], [5.93, 7.0, 2.46], [1.97, 9.24, 5.11], [9.16, 2.4, 11.42], [9.85, 10.61, 8.23], [9.68, 2.56, 2.74], [6.3, 2.27, 0.36], [1.0, 10.93, 7.06], [3.91, 1.68, 1.35], [8.41, 6.98, 5.64], [0.79, 3.8, 3.5], [8.4, 9.43, 9.79], [10.27, 4.55, 9.99], [8.35, 4.48, 7.17], [7.94, 9.75, 6.01], [4.82, 1.29, 8.07], [6.24, 10.21, 1.58], [10.47, 4.71, 4.7], [7.34, 0.96, 2.34], [3.63, 7.17, 0.91], [11.49, 9.2, 9.48], [1.16, 0.18, 0.27]], "Si": [[2.73, 7.71, 11.22], [9.16, 5.7, 10.34]], "Ta": [[2.65, 7.64, 5.87], [6.9, 9.98, 11.14], [0.96, 10.99, 5.13]]}}, "density": {"method": "The volume that VASP's r²SCAN+rVV10 gave after the learned potential's quench.", "known_error": "It was 4% from the measured density (root mean square) in 45 oxide glasses and dense films.", "g_per_cm3": 4.52}, "thermal_conductivity": {"method": "Calculated by the harmonic theory of Allen and Feldman, in r²SCAN+rVV10 without spin, by our plane-wave PAW DFT code. That relaxed the cell's atoms again at its volume, to 0.003 eV/Å, and found its force constants by perturbation theory, at 500 eV and Γ. They were interpolated to 4×4×4 wavevectors, with the long-ranged forces of the Born charges. A mode's diffusivity sums its couplings to the others by the heat flux, and we gave that sum's delta function a Gaussian's standard deviation of 1.1 meV, which is four spacings of the lower half of the modes. The modes have Bose–Einstein statistics, and the structure is frozen at every temperature. Anharmonicity, the long free paths of sound waves, any electrons' heat and a film's interfaces are left out.", "known_error": "It usually reads low, and it failed its check on films. For about 55 bulk oxide glasses at room temperature, it gave a median 0.8 of the measured value, and 0.65 to 1.1 for eight in ten. About a quarter of those were measured as diffusivities, which we multiplied by our own heat capacities. For 19 oxide and nitride films the median was 0.8 too, but that range was 0.5 to 1.6, and it predicted the changes between one laboratory's films no better than assuming none. In–Zn and In–Ga–Zn oxides read 0.45 to 0.75, and no oxide of Hf or Zr could be checked. Other temperatures are nearly unchecked, and the cold values can be much lower still, as Si₃N₄'s was at 100 K.", "at_300_k_w_per_m_k": 0.704, "along_x_y_and_z_at_300_k_w_per_m_k": [0.659, 0.727, 0.727], "by_temperature_w_per_m_k": {"100 K": 0.375, "150 K": 0.505, "200 K": 0.594, "250 K": 0.658, "300 K": 0.704, "400 K": 0.764, "500 K": 0.799, "600 K": 0.821}}, "dielectric_response": {"method": "Perturbation theory in r²SCAN+rVV10 by our DFT code, on a shifted 2×2×2 mesh, with the ions' part from the harmonic modes at Γ. One soft mode can dominate that part in a cell.", "known_error": "These weren't themselves checked against measurements. In 356 oxide cells both constants were a median 2% above those of a method in VASP, whose static constant erred by about 25% against measured oxides. That one was 1.6 to 1.8 times too high for five of nine films with much La or Zr, and only 0.4 to 0.6 of the four highest measured constants, those of Nb₂O₅, SrTa₂O₆, LaLuO₃ and a bismuth borate.", "electronic_dielectric_constant": 4.19, "static_dielectric_constant": 20.5, "mean_born_charges_e": {"La": 4.8, "Nb": 5.94, "O": -2.44, "Si": 4.04, "Ta": 7.04}}, "run_times": ["r²SCAN+rVV10 relaxation, perturbation theory with a field and Allen–Feldman sums in our DFT code (102 atoms): 611 s on 16 vCPUs (AMD EPYC)."]}